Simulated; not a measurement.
{"formula": "C20H24CdCl2N8", "space_group": "P-1", "property": "effective masses", "method": {"name": "r²SCAN+rVV10 without spin–orbit coupling or phonons, as the bare bands' conductivity masses, averaged over each edge's carriers at 300 K", "program": "The DFT code and BoltzTraP2 26.3.1"}, "notes": ["A carrier's mass is the harmonic mean over directions.", "The distance to the next band is the least at one k-point, among the states within 0.1 eV of the edge.", "A density-of-states mass gives the effective density of states at 300 K, and can lie under the conductivity mass where a band isn't parabolic.", "Coordinates of k are in the reciprocal axes of the conventional cell.", "The remaining notes are on the crystal's structure and ground state.", "In a crystal of molecules, the gap in r²SCAN+rVV10 was typically 35 to 45% narrower than by G₀W₀ in our tests."], "values": {"electron_mass_mₑ": 5.6, "electron_masses_by_direction_mₑ": {"at 13° from [1−10]": 2.6, "at 12° from c": 9.7, "at 19° from [110]": 20}, "electron_density_of_states_mass_mₑ": 8.4, "effective_density_of_conduction_states_at_300_K_per_cm3": 6.1e+20, "conduction_bottom_at": "near k = (0.39, 0.4, 0.25)", "distance_to_the_next_conduction_band_eV": 0.08, "hole_mass_mₑ": 8.9, "hole_masses_by_direction_mₑ": {"at 8° from [1−11]": 6.0, "at 20° from [11−1]": 7.6, "at 6° from [1−1−1]": 25}, "hole_density_of_states_mass_mₑ": 6.4, "effective_density_of_valence_states_at_300_K_per_cm3": 4.1e+20, "valence_top_at": "zone-boundary point k = (0.5, 0.5, 0)", "distance_to_the_next_valence_band_eV": 0.04}, "structure": {"cell": {"a": 7.77, "b": 8.561, "c": 10.309, "alpha": 68.16, "beta": 68.64, "gamma": 63.93}, "sites": [["Cd", "1a", 0, 0, 0], ["C", "2i", 0.0563, 0.5325, 0.7725], ["C", "2i", 0.1374, 0.1226, 0.6559], ["C", "2i", 0.1309, 0.3662, 0.1592], ["C", "2i", 0.1392, 0.2413, 0.0973], ["C", "2i", 0.1991, 0.6796, 0.84], ["C", "2i", 0.2216, 0.5552, 0.7736], ["C", "2i", 0.2308, 0.1936, 0.5175], ["C", "2i", 0.3758, 0.1057, 0.7488], ["C", "2i", 0.402, 0.223, 0.4951], ["C", "2i", 0.4807, 0.1767, 0.6123], ["N", "2i", 0.0205, 0.78, 0.9025], ["N", "2i", 0.2086, 0.0817, 0.7694], ["N", "2i", 0.3006, 0.382, 0.1558], ["N", "2i", 0.3446, 0.8073, 0.4034], ["H", "2i", 0.0038, 0.0965, 0.6782], ["H", "2i", 0.0698, 0.4354, 0.7221], ["H", "2i", 0.1719, 0.2235, 0.4272], ["H", "2i", 0.2811, 0.1571, 0.0458], ["H", "2i", 0.324, 0.701, 0.8444], ["H", "2i", 0.2884, 0.7344, 0.4987], ["H", "2i", 0.2869, 0.5042, 0.1593], ["H", "2i", 0.3686, 0.4741, 0.7258], ["H", "2i", 0.3199, 0.8022, 0.315], ["H", "2i", 0.4308, 0.0669, 0.8432], ["H", "2i", 0.4203, 0.3319, 0.0795], ["H", "2i", 0.4771, 0.2768, 0.3871], ["Cl", "2i", 0.3213, 0.7861, 0.0971]], "relaxed_in": "r²SCAN+rVV10", "starting_structure": "a measured one from the Crystallography Open Database"}, "ground_state": {"method": "r²SCAN+rVV10", "program": "dft", "energy_above_hull_meV_per_atom": 166, "magnetic_order": "none"}, "notes_on_the_results": {"notes": ["The remaining notes are on the crystal's structure and ground state.", "Its volume ends 6% smaller than in the measured structure from which it began. The calculation leaves out thermal and zero-point expansion."], "on_the_method": {"known_error": "We have no test on crystals of molecules or on bands as narrow as its electrons' and holes', whose masses depend strongly on the functional, and whose real carriers often hop as small polarons."}}, "run_times": {"this_property": ["r²SCAN+rVV10 single point with band energies, 5 runs (55 atoms, 3×3×3 k-mesh): from 13 s (bands at 62 k-points) to 48 s (bands at 320 k-points) on 16 vCPUs, summing to 2.3 min.", "BoltzTraP2, band interpolation and Boltzmann transport (55 atoms, 8 bands, 302 irreducible k-points): 4 s on 4 vCPUs (Intel Xeon).", "Together these used 37 vCPU-minutes."]}}